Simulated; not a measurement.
{"formula": "CaYZn3", "space_group": "Cmcm", "property": "Bader charges", "method": {"name": "r²SCAN, with Bader's analysis of the density", "program": "our DFT code", "known_error": "In our tests on over 100 crystals, our DFT code's and VASP's mean charges of an element differed by 0.01 e in the median, and by about 0.3 e at most, in perchlorates, where our DFT code's match a calculation with all the electrons."}, "notes": ["Sites are numbered by element in the order of the structure's list, and are given only where an element's atoms differ by 0.05 e or more.", "A Bader charge is not an oxidation state: in a salt it's usually smaller, and in an alloy it also counts how the atoms share the space.", "Our own script averages the atoms' charges, and gives any maximum of the density on a bond between two like atoms of a non-metal or metalloid to those atoms.", "Electrons between the atoms, as in an electride, count as an atom's unless the density has a maximum there."], "structure": {"cell": {"a": 3.694, "b": 27.412, "c": 4.395}, "sites": [["Ca", "4c", 0, 0.2049, 0.25], ["Y", "4c", 0, 0.9313, 0.25], ["Zn", "4c", 0, 0.3372, 0.25], ["Zn", "4c", 0, 0.5226, 0.25], ["Zn", "4c", 0, 0.6141, 0.25]], "relaxed_in": "r²SCAN", "starting_structure": "a calculated one from the Alexandria database"}, "values": {"mean_charges_e": {"Ca": 1.28, "Y": 1.65, "Zn": -0.98}, "charges_of_unlike_sites_e": {"Zn1": -1.28, "Zn2": -0.83, "Zn3": -0.82}, "mean_basin_volumes_Å3": {"Ca": 16.6, "Y": 16.9, "Zn": 25.9}}, "ground_state": {"method": "r²SCAN", "program": "our DFT code", "energy_above_hull_meV_per_atom": 30, "magnetic_order": "none"}, "run_times": {"this_property": ["Our DFT code, r²SCAN single point with Bader charges (10 atoms, 495 k-points): 18 s on 16 vCPUs (AMD EPYC)."]}}